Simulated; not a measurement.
{"formula": "Ni2CoTe3", "space_group": "P2_1/m", "property": "orbital make-up of the electronic states", "method": {"name": "r²SCAN+rVV10, with Löwdin's projections of the states", "program": "our DFT code", "known_error": "In our tests on 61 crystals, our DFT code and VASP agreed within 0.05 eV on a centre and 1 point on a share nine times in ten, but another choice of orbitals often changes a share by 10 to 60% of itself, and typically moves a centre by 0.1 eV, or by 0.3 for an early metal's d and 0.7 for a metal's p."}, "notes": ["Our DFT code projects the states on free atoms' orbitals, made orthogonal by Löwdin's method, and our own script averages over energy, so counts and shares are approximate.", "A shell's centre is the mean energy of the middle 80% of its filled states, over all its element's atoms, and its marks are the means around their 10% and 90% points. Its count includes its share of the bonds, so a formally empty shell has one too.", "Energies are from the Fermi level, and states are counted down to −12 eV, or −17 for Te 5s and Te 5p. A shell may have gaps between its marks, so its centre is a mean and needn't be a level. Weight in a distant band can pull a mark far out, and the centre too.", "Densities of states are of both spins, and are converged to about 5%, except beside narrow peaks and in dips. Those at the Fermi level are averaged over about 0.1 eV, so beside a steep edge they take in its tail.", "The rest of the states lies in shells that aren't named, such as most elements' outer s, or in no orbital, as between the atoms. Most metals' empty p shells aren't projected on, so their neighbours' counts and shares take in part of that weight.", "These states are calculated without spin–orbit coupling, which would split Te 5p.", "The remaining notes are on the crystal's structure and ground state.", "r²SCAN+rVV10 can give a metal moments that are too large, or that the real one lacks, and can choose the wrong order."], "structure": {"cell": {"a": 7.295, "b": 3.675, "c": 9.727, "beta": 106.89}, "sites": [["Ni", "2e", 0.0458, 0.25, 0.43], ["Ni", "2e", 0.5952, 0.25, 0.089], ["Co", "2e", 0.2125, 0.25, 0.7081], ["Te", "2e", 0.5746, 0.25, 0.8269], ["Te", "2e", 0.722, 0.25, 0.4854], ["Te", "2e", 0.9491, 0.25, 0.1686]], "relaxed_in": "r²SCAN+rVV10", "starting_structure": "a calculated one from the Alexandria database"}, "values": {"filled_shells": {"Ni 3d": {"electrons_per_atom": 8.9, "centre_eV": -2.19, "lower_mark_eV": -4.0, "upper_mark_eV": -0.8}, "Co 3d": {"electrons_per_atom": 7.8, "centre_eV": -2.26, "lower_mark_eV": -4.2, "upper_mark_eV": -0.7}, "Te 5s": {"electrons_per_atom": 1.9, "centre_eV": -11.84, "lower_mark_eV": -12.9, "upper_mark_eV": -7.1}, "Te 5p": {"electrons_per_atom": 4.3, "centre_eV": -3.67, "lower_mark_eV": -5.9, "upper_mark_eV": -0.8}}, "states_at_the_fermi_level_per_eV_per_atom": 0.5, "mean_states_per_eV_per_atom_in_ranges_from_the_fermi_level": {"−1.5 to 0 eV": 1.11, "−0.3 to 0 eV": 0.57, "0 to 0.3 eV": 0.52, "0 to 1.5 eV": 0.62}, "shares_at_the_fermi_level_percent": {"Te 5p": 42, "Ni 3d": 35, "Co 3d": 17, "Te 5s": 1, "the rest": 5}, "states_at_the_fermi_level_per_eV_per_atom_of_its_element": {"Ni 3d": 0.52, "Co 3d": 0.5, "Te 5s": 0.01, "Te 5p": 0.42}}, "ground_state": {"method": "r²SCAN+rVV10", "program": "our DFT code", "energy_above_hull_meV_per_atom": 88, "magnetic_order": "ferromagnetic"}, "notes_on_the_results": {"notes": ["Within 1.5 eV of the Fermi level the density of states, per eV and atom and averaged over about 0.1 eV, is highest (1.67) at −1.45 eV. Within 1.5 eV of the Fermi level it is lowest (0.38) at the upper end of that range."]}, "run_times": {"this_property": ["Our DFT code, r²SCAN+rVV10 single point with density of states (12 atoms, 200 k-points, 1,260-point k-mesh for the density of states, spin-polarised): 3.9 min on 16 vCPUs (Intel Xeon)."]}}